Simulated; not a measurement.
{"formula": "Zr2AuAl", "space_group": "Pmmm", "property": "optical response and colour of a metal", "method": {"name": "r²SCAN", "program": "dft", "known_error": "In our tests on 21 metals, its reflectance near 633 nm missed the measured one by 4 percentage points in the median, but by 19 to 28 in copper, TiN and AuAl₂, and in an earlier test by 38 in VN."}, "notes": ["The spectrum is that of independent particles, without local fields or spin–orbit coupling. The free electrons' damping isn't calculated, but taken as 0.1 eV. The transitions between bands are smeared by 0.1 eV, and their lifetimes, which would smooth peaks and dips, are left out.", "A reflectance is a flat surface's at normal incidence, and the colour is that of its mirror reflection in daylight. They and ε are means over polarisations. The film is free-standing and has that mean ε, and the sunlight is AM1.5G. The sphere is far smaller than the wavelength, and a value for a range is a mean over photon energy.", "r²SCAN puts the filled d bands of Au too high, so any transitions from them begin too low, in a true metal by some tenths of an eV.", "The lowest plasmon is taken as the first energy at which ε₁ rises through zero with an ε₂ under 2, or under 5 if that zero is sharp. The strongest peak of energy loss can lie far higher. Over 8 eV ε₁ often grazes zero, so the plasmon can be many eV wide, and another zero could have counted. Its energy hasn't been tested against measurement."], "structure": {"cell": {"a": 3.237, "b": 4.145, "c": 5.755}, "sites": [["Zr", "2q", 0, 0, 0.2501], ["Au", "1f", 0.5, 0.5, 0], ["Al", "1h", 0.5, 0.5, 0.5]], "relaxed_in": "r²SCAN", "starting_structure": "a calculated one from the Alexandria database"}, "values": {"unscreened_plasma_energy_of_free_electrons_eV": 5.19, "least_unscreened_plasma_energy_over_polarisations_eV": 3.49, "polarisation_of_plasmon_and_onset": "along c", "lowest_plasmon_eV": 15.05, "interband_onset_eV": null, "reflectance_percent": {"450 nm": 49, "550 nm": 52, "633 nm": 54, "650 nm": 54}, "permittivity_at_633_nm": {"ε1": -1.8, "ε2": 18}, "interband_ε2": {"0.5 eV": 57, "0.75 eV": 36, "1 eV": 28, "1.25 eV": 22, "1.5 eV": 20, "2 eV": 18, "3 eV": 13, "5 eV": 8.8}, "plasmonic_quality_−ε1/ε2_at_633_nm": 0.1, "colour_CIELAB": {"L*": 77, "a*": 2, "b*": 4, "C*": 4}, "sunlight_absorbed_by_an_opaque_piece_percent": 41, "daylight_through_a_10_nm_film_percent": 28, "width_of_hyperbolic_range_eV": 0.0, "absorption_of_a_small_sphere_in_water_um2_per_um3": {"400 to 700 nm": 16, "700 to 1350 nm": 5.9}, "mean_interband_ε2_from_800_to_2500_nm": 30}, "ground_state": {"method": "r²SCAN", "program": "dft", "energy_above_hull_meV_per_atom": 69, "magnetic_order": "none"}, "notes_on_the_results": {"notes": ["The free electrons' plasma energy is 5.19 eV (4.7 along a, 3.5 along b and 6.8 along c). The plasmon is given for light polarised along c, where the crystal conducts best. With the transitions between bands, the lowest plasmon lies at 15.05 eV, where that polarisation's ε₁ rises through zero and ε₂, with the free electrons' part, is 0.65.", "For light polarised along c, the ε₂ of the transitions between bands is already over 1 at 0.3 eV, the lowest energy that is looked at, so no onset is given. A clear window, in which it stays under 1 just above the plasmon, is looked for only where the plasmon lies under 5 eV.", "At 633 nm, by axis, ε is 2.4 + 16i along a, 1.2 + 19i along b and −9.0 + 20i along c. Depending on the polarisation, it reflects 48% along a, 52% along b and 64% along c, a contrast of 16 points.", "The absorption of a small sphere of it in water has no strong, clear peak between 0.5 and 5 eV, but rises to 50 μm² per μm³ by 5 eV. The sphere's plasmon needs ε₁ near −3.5 and a small ε₂.", "From 1.40 eV to 6.99 eV, ε₁ is negative for one polarisation and positive for another. But to count as hyperbolic it has to be larger in size than ε₂ in both, and no such range is 0.05 eV wide. Within that stretch it comes nearest at 2.54 eV, where ε is 4.4 + 13i along a, 0.62 + 14i along b and −5.0 + 14i along c."]}, "run_times": {"this_property": ["r²SCAN single point with independent-particle optics (4 atoms, 768 k-points, 384-point k-mesh for the optics, 58 bands, k·p interpolation between the k-points): 42 s on 4 vCPUs (Intel Xeon)."]}}